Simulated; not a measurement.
{"formula": "Ca2Zn4InGe3", "space_group": "P-4m2", "property": "optical response and colour of a metal", "method": {"name": "r²SCAN", "program": "dft", "known_error": "In our tests on 21 metals, its reflectance near 633 nm missed the measured one by 4 percentage points in the median, but by 19 to 28 in copper, TiN and AuAl₂, and in an earlier test by 38 in VN."}, "notes": ["The spectrum is that of independent particles, without local fields or spin–orbit coupling. The free electrons' damping isn't calculated, but taken as 0.1 eV. The transitions between bands are smeared by 0.1 eV, and their lifetimes, which would smooth peaks and dips, are left out.", "A reflectance is a flat surface's at normal incidence, and the colour is that of its mirror reflection in daylight. They and ε are means over polarisations. The film is free-standing and has that mean ε, and the sunlight is AM1.5G. The sphere is far smaller than the wavelength, and a value for a range is a mean over photon energy.", "The lowest plasmon is taken as the first energy at which ε₁ rises through zero with an ε₂ under 2, or under 5 if that zero is sharp. The strongest peak of energy loss can lie far higher. Over 8 eV ε₁ often grazes zero, so the plasmon can be many eV wide, and another zero could have counted. Its energy hasn't been tested against measurement."], "values": {"unscreened_plasma_energy_of_free_electrons_eV": 4.5, "least_unscreened_plasma_energy_over_polarisations_eV": 1.3, "polarisation_of_plasmon_and_onset": "across c", "lowest_plasmon_eV": 13.4, "interband_onset_eV": null, "reflectance_percent": {"450 nm": 57, "550 nm": 49, "633 nm": 50, "650 nm": 50}, "permittivity_at_633_nm": {"ε1": 7.2, "ε2": 21}, "interband_ε2": {"0.5 eV": 15, "0.75 eV": 14, "1 eV": 20, "1.25 eV": 16, "1.5 eV": 17, "2 eV": 21, "3 eV": 23, "5 eV": 6.1}, "colour_CIELAB": {"L*": 76, "a*": 1, "b*": -6, "C*": 6}, "sunlight_absorbed_by_an_opaque_piece_percent": 44, "daylight_through_a_10_nm_film_percent": 21, "width_of_hyperbolic_range_eV": 0.57, "absorption_of_a_small_sphere_in_water_um2_per_um3": {"400 to 700 nm": 10, "700 to 1350 nm": 6.4}, "mean_interband_ε2_from_800_to_2500_nm": 16}, "structure": {"cell": {"a": 4.263, "c": 10.92}, "sites": [["Ca", "2g", 0, 0.5, 0.2378], ["Zn", "1a", 0, 0, 0], ["Zn", "1b", 0.5, 0.5, 0], ["Zn", "2g", 0, 0.5, 0.6466], ["In", "1c", 0.5, 0.5, 0.5], ["Ge", "1d", 0, 0, 0.5], ["Ge", "2g", 0, 0.5, 0.8673]], "relaxed_in": "r²SCAN", "starting_structure": "a calculated one from the Alexandria database"}, "ground_state": {"method": "r²SCAN", "program": "dft", "energy_above_hull_meV_per_atom": 19, "magnetic_order": "none"}, "notes_on_the_results": {"notes": ["The free electrons' plasma energy is 4.50 eV (5.4 across c and 1.3 along c). The plasmon is given for light polarised across c, where the crystal conducts best. That polarisation's ε₁ first rises through zero at 1.47 eV, but with an ε₂ of 12 that is too damped to count as a plasmon. The lowest zero that is sharp, or has little loss, is the plasmon at 13.40 eV.", "Up to 8 eV, the mean ε₂ of the transitions between bands has a local peak of 26 at 2.7 eV. For light polarised across c, the ε₂ of the transitions between bands is already over 1 at 0.3 eV, the lowest energy that is looked at, so no onset is given. A clear window, in which it stays under 1 just above the plasmon, is looked for only where the plasmon lies under 5 eV.", "At 633 nm, by axis, ε is 5.7 + 17i across c and 10 + 31i along c. Depending on the polarisation, it reflects 46% across c and 57% along c, a contrast of 10 points by the unrounded values.", "Between 0.5 and 5 eV, a small sphere of it in water absorbs with its most prominent peak at 1.44 eV, where its cross-section for each volume is 9.0 μm² per μm³ and ε is −1.1 + 12i for the polarisation that absorbs most. By 5 eV that cross-section has risen further, to 74. The sphere's plasmon needs ε₁ near −3.5 and a small ε₂.", "From 0.31 eV to 0.88 eV the crystal is hyperbolic: ε₁ is negative for one polarisation and positive for another, and in both larger in size than ε₂. The loss matters least at 0.44 eV, where ε is −145 + 55i across c and 24 + 7.5i along c. Its lower end is set by the positive ε₁, and just beyond it ε is 12 + 13i along c. Its upper end is set by the negative ε₁, and just beyond it ε is −22 + 23i across c."]}, "run_times": {"this_property": ["r²SCAN single point with independent-particle optics (10 atoms, 294 k-points, 147-point k-mesh for the optics, 130 bands, k·p interpolation between the k-points): 76 s on 4 vCPUs (AMD EPYC)."]}}